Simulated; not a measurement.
{"title": "Selective deposition: binding and first reactions of HfCl₄ [hafnium tetrachloride] on amorphous InGaZnO₄ with 6.9 OH per nm²", "notation": "A star marks what is bound to the surface.", "series": [{"series": "Selective deposition: HfCl₄ [hafnium tetrachloride] on each surface", "what_changes": "the surface"}, {"series": "Selective deposition: each precursor on amorphous InGaZnO₄ with 6.9 OH per nm²", "what_changes": "the precursor"}], "method": {"slab": "The slab was cut from a glass that the learned potential PET-MAD-S 1.6 quenched from the melt, and that r²SCAN+rVV10 relaxed to zero stress. Its lower part is held, and carries three split water molecules. That potential placed the water, and annealed the slab, and r²SCAN+rVV10 then chose among several forms. For this record DFT relaxed all but the 49 held atoms of the slab's 105 (Ga₁₂In₁₂Zn₁₂H₁₄O₅₅), in a periodic cell of 10.83 by 10.76 Å at 88° (1.16 nm²) that is 30 Å high.", "dft": "Plane-wave PAW DFT, with a cutoff of 540 eV (around which the plane waves fade out), the Γ point alone, Gaussian smearing of 0.01 eV and a dipole correction. Each gas is one molecule in a box, at the same cutoff. Structures were converged on r²SCAN+rVV10's own forces, to 0.03 eV/Å unless a doubt says otherwise, by our optimiser, in which a learned potential only chooses the next point. Each energy is then a single point with a search for lower electronic states, magnetic ones included. The values in HSE06-D3(BJ), optB88-vdW, rev-vdW-DF2 and ωB97M-V are such single points on r²SCAN+rVV10's structures, and not those methods' own minima or saddles.", "search_for_poses": "Poses of the whole molecule were proposed by the learned potential PET-MAD-S 1.6.0 and another learned potential, from 208 starts and by brief heating. DFT relaxed 7 of the lowest. The bound state is the lowest that stayed whole, of those and of the reactions' own starts, and a lower one may exist.", "search_for_reactions": "The sorts of reaction were chosen by rule, from the molecule's groups and the face's sites. Each was searched with the potential PET-MAD (PET-MAD-S 1.6, learned from r²SCAN without spin), with D3(BJ) added, from many docked starts at a few sites of each kind and from the lowest poses, by climbing from half-made bonds and by driving them. A second search with a learned potential proposed further paths. DFT followed the likeliest paths of the likeliest sorts, going by their tops and by how firmly their products are held. A product is its own path's, and a lower one may lie at another site. A saddle has a negative curvature in DFT, and was followed down on both sides. No barrier was searched for between the gas, the bound state and a path's own start. A lower path, or another reaction altogether, may exist.", "warnings": "The optimiser's points go through the program's interface for dynamics, which can warn of a trajectory's energy whenever the search jumps to an unrelated structure. A real change of electronic state at a given structure shows against its single point, and is then listed as a doubt.", "states": "All of these are r²SCAN+rVV10's, unless a key names another method. An atom's number is its place in the cell, and a bonded neighbour is any atom within about 1.3 times the sum of the covalent radii, which at a saddle can be a mere contact. Energies count from the surface before the step, with any arriving gas far away. An imaginary wavenumber is from DFT's curvature along a direction that the optimiser's model gave, so its size is a lower limit. A slab's gap and edges are those of the whole thin slab at its k-points, surface states and underside included, so they aren't the material's own. Where a molecule has no bound empty level, its LUMO is a state of its box. The dipole is the whole cell's, and is positive where its positive end is on top. Lists of vibrations hold the other atoms still, and so can give a smaller imaginary one. Positions are those of the molecule and the atoms that hold it, with the vacuum along +z."}, "known_errors": ["This method's transition states missed our check against measurements: r²SCAN+rVV10 put 18 of 19, mostly of small molecules on silicon and metals, lower against the gas than experiments do, and was off by 0.38 eV on average (76% of their mean size, or 3.7 decades in a rate at 250 °C), and rev-vdW-DF2 by 0.30 eV (59%). A second check judged r²SCAN+rVV10's mean errors by pass marks that we fixed beforehand. Its measurements are mostly of small molecules, and its desorptions mostly of weakly bound ones, near 200 K. The 55 free-energy barriers to desorption from metals were 22% off, mostly too high, which passes, but is no better than guessing one value for all (rev-vdW-DF2 was 30% off, mostly too low, and misses). Without Au and Ag r²SCAN+rVV10's error is 32%, which would miss. The 31 on bare oxides and graphite were 18% off, which passes (rev-vdW-DF2 was 29% off, and misses). The 20 prefactors of desorption were 1.5 decades off, mostly too high, which only just passes, but is no better than guessing one value for all. The 16 free-energy barriers to a first reaction on metals were 26% off, mostly too low, which misses (rev-vdW-DF2 was 26% off, mostly too low, and misses). The 14 free-energy barriers to a layer's decomposition on metals were 51% off, mostly too high, which misses, and is no better than guessing one value for all (rev-vdW-DF2 was 50% off, and misses). The worst was four times too high, in a perfect layer that left its fragments no free site, and 3 more layers gave no value. The 10 chances that a precursor reacts at a collision were 4.2 decades off, too high in 8, which misses, and is no better than guessing one value for all (rev-vdW-DF2 was 4.0 decades off, too high in 8, and misses). About half of those references are our estimates from the dose that saturates a face, whereas the calculation is for its best site. The 12 chances that H₂ or CH₄ reacts at a collision with a metal were 1.6 decades off, too high in 12, which passes (rev-vdW-DF2 was 1.0 decades off, too high in 10, and passes). The 43 full layers' densities were 27% off, which misses. On metals the outcome was right for 42 of 43 molecules that react on heating, and 18 of 27 that leave whole, which misses. Another 5 of its slowest cases hadn't ended. No rate was checked for a precursor of Mo, Ru or Hf, on a native oxide, or for any precursor on a layer.", "In r²SCAN+rVV10, 39 bound states moved by 0.02 eV on average (1% of the binding), and by 0.2 eV at most. The tops of 34 fastest reactions moved by 0.11 eV (11% of the barrier): four were lower by 0.1 to 0.5 eV, and three were higher, the worst by 0.8 and 1.2 eV. Once a slower reaction's top fell by 0.5 eV, which made it the fastest. Both searches share their potentials and their rules for sites, so they can miss the same path.", "Outside the rates, energies are electronic ones, extrapolated to no smearing, with no zero-point, thermal or entropy terms and no spin–orbit coupling. They hold for this slab and coverage, and the slab's size wasn't varied for this case.", "The face is one ideal slab, without steps, defects or impurities other than any that its description names, and it carries one such molecule in each cell.", "These are calculated steps on ideal slabs, and no forecast of whether or where a film grows, even where the methods agree. A rule that we built on such steps called 22 of 50 published cases of selective deposition rightly (44%), where always saying “no selectivity” gets 25.", "The InGaZnO₄ slab isn't in its lowest form. The values here count from the slab as it was prepared, unless they say otherwise."], "doubts": ["This is one patch of 1.2 nm² of one glass, whose sites differ from each other and from other patches'.", "Some of these results are doubtful; see the notes after them."], "binding": {"value": {"quantity": "adsorption energy, which is negative where it binds. With its sign turned it's the barrier to desorption, if none lies in the way of adsorption", "eV": {"r²SCAN+rVV10": -3.34, "HSE06-D3(BJ)": -3.43, "optB88-vdW": -3.08, "rev-vdW-DF2": -2.81, "ωB97M-V": -3.44}, "agreement": "The slab's 5 methods with dispersion agree on the sign, and span 0.63 eV, or 19% of r²SCAN+rVV10's value."}, "relaxed_poses_above_the_lowest_in_r²SCAN+rVV10_eV": "0.00, 0.00, 0.35, 0.39, 0.59, 0.65, 0.72. These are the relaxations' own energies, before any search for a lower magnetic state.", "held_by": "2 bonds between its Hf and the face's O, 1 bond between its Cl and the face's Ga, 1 bond between its Cl and the face's Zn and 3 hydrogen bonds between its Cl and the face's H", "shortest_distances_Å": {"its Hf to the face's O": 1.91, "its Cl to the face's Ga": 2.29, "its Cl to the face's Zn": 2.53}, "its_most_stretched_bond": "Hf–Cl, by 23%", "states": {"the surface alone": {"bonded_neighbours_Å": {"O61": "H99 0.96, Zn60 1.98, Zn75 1.98", "O97": "H98 0.96, Ga83 1.82"}, "bader_charges_e": {"O61": -1.25, "O97": -1.25}, "gap_eV": {"r²SCAN+rVV10": 1.91, "HSE06-D3(BJ)": 3.06}, "band_edges_from_the_vacuum_eV": {"r²SCAN+rVV10": {"highest_filled": -5.87, "lowest_empty": -3.96}, "HSE06-D3(BJ)": {"highest_filled": -6.7, "lowest_empty": -3.64}}, "dipole_e_Å": -0.32}, "the free molecule": {"bonded_neighbours_Å": {"Hf106": "Cl110 2.30, Cl107 2.30, Cl109 2.30, Cl108 2.30"}, "bader_charges_e": {"Hf106": 2.39}, "homo_lumo_gap_eV": {"r²SCAN+rVV10": 5.88, "HSE06-D3(BJ)": 6.82}}, "the bound molecule": {"bonded_neighbours_Å": {"O61": "Hf106 1.91, Zn75 1.97, Zn73 2.02", "O97": "H98 0.98, Hf106 2.10, Zn60 2.20, Ga83 2.27", "Hf106": "O61 1.91, O97 2.10, Cl108 2.36, Cl109 2.47, Cl110 2.53, Cl107 2.83"}, "bader_charges_e": {"O61": -1.26, "O97": -1.33, "Hf106": 2.56, "sum over the atoms from the gas": -0.15}, "gap_eV": {"r²SCAN+rVV10": 2.25, "HSE06-D3(BJ)": 3.38}, "dipole_e_Å": -0.84}}, "vibrations": {"method": "r²SCAN+rVV10, harmonic, with imaginary wavenumbers written as negative", "moving_atoms": "H3Cl4HfO3", "zero_point_energy_less_the_reactants_eV": 0.06, "wavenumbers_per_cm": [3500, 3371, 3079, 1640, 938, 899, 814, 748, 720, 544, 501, 407, 354, 347, 329, 291, 276, 261, 253, 235, 224, 173, 171, 153, 151, 124, 115, 99, 87, 84, 69, 59, 43]}, "positions_Å": "Zn60 4.14 8.67 14.07; O61 1.97 9.32 16.63; Zn73 0.05 8.67 16.61; Zn75 1.69 10.25 14.91; Ga83 6.77 9.31 15.42; O97 4.66 10.09 15.67; H98 4.58 10.97 15.24; Hf106 3.73 9.26 17.36; Cl107 6.54 9.07 17.69; Cl108 3.44 8.09 19.39; Cl109 3.91 11.49 18.42; Cl110 4.18 7.13 16.08"}, "reactions": [{"sort": "exchange of its Cl with the face's O–H", "equation": "O–H* + HfCl₄ → O–HfCl₃* + HCl", "outcome": "All the structures that it had calculated, on any proposed path, were then linked to their near neighbours. The top that is given is the highest structure on the lowest such chain from the whole molecule to a product of this sort, perhaps at another site. That product is the one given on the surface. Any doubts or notes on a saddle or a path are the first search's. The by-product was then taken away and the rest relaxed by DFT, with no saddle for its leaving searched for.", "doubts": ["Its top is the highest structure on the lowest way through all that DFT's search calculated, and may be no true saddle."], "values": [{"quantity": "barrier, from the bound molecule to the approximate top", "eV": {"r²SCAN+rVV10": 1.33, "HSE06-D3(BJ)": 1.35, "optB88-vdW": 1.3, "rev-vdW-DF2": 1.26, "ωB97M-V": 1.48}, "agreement": "The slab's 5 methods with dispersion span 0.22 eV, or 17% of r²SCAN+rVV10's value."}, {"quantity": "energy of the approximate top, from the reactants apart", "eV": {"r²SCAN+rVV10": -2.01, "HSE06-D3(BJ)": -2.08, "optB88-vdW": -1.79, "rev-vdW-DF2": -1.55, "ωB97M-V": -1.96}, "agreement": "The slab's 5 methods with dispersion agree on the sign, and span 0.53 eV, or 26% of r²SCAN+rVV10's value."}, {"quantity": "reaction energy with all the products on the surface, from the reactants apart", "eV": {"r²SCAN+rVV10": -2.05, "HSE06-D3(BJ)": -2.14, "optB88-vdW": -1.87, "rev-vdW-DF2": -1.61, "ωB97M-V": -2.09}, "agreement": "The slab's 5 methods with dispersion agree on the sign, and span 0.53 eV, or 26% of r²SCAN+rVV10's value."}, {"quantity": "reaction energy with the by-product in the gas, from the reactants apart", "eV": {"r²SCAN+rVV10": -1.7, "HSE06-D3(BJ)": -1.79, "optB88-vdW": -1.5, "rev-vdW-DF2": -1.29, "ωB97M-V": -1.83}, "agreement": "The slab's 5 methods with dispersion agree on the sign, and span 0.54 eV, or 32% of r²SCAN+rVV10's value."}, {"quantity": "desorption energy of the by-product, which includes the surface's relaxation afterwards, with no barrier searched for", "eV": {"r²SCAN+rVV10": 0.35, "HSE06-D3(BJ)": 0.35, "optB88-vdW": 0.37, "rev-vdW-DF2": 0.32, "ωB97M-V": 0.25}, "agreement": "The slab's 5 methods with dispersion agree on the sign, and span 0.12 eV, or 34% of r²SCAN+rVV10's value."}], "states": [{"state": "the approximate top", "lengths_Å": {"H101–Cl109": 1.5, "Hf106–O61": 1.89, "O100–H101": 1.26, "H99–O100": 0.97, "Hf106–Cl109": 3.68, "O61–H99": 2.97}, "bonded_neighbours_Å": {"O61": "Hf106 1.89, Zn75 1.97, Zn73 2.00", "H99": "O100 0.97", "O100": "H99 0.97, In63 2.36, Hf106 2.38", "H101": "Cl109 1.50", "Hf106": "O61 1.89, O97 1.97, O100 2.38, Cl108 2.37, Cl110 2.53, Cl107 2.93", "Cl109": "H101 1.50"}, "bader_charges_e": {"O61": -1.25, "H99": 0.6, "O100": -1.24, "H101": 0.51, "Hf106": 2.58, "Cl109": -0.6}, "gap_eV": {"r²SCAN+rVV10": 2.25, "HSE06-D3(BJ)": 3.39}, "dipole_e_Å": -0.96}, {"state": "the products together on the surface", "bonded_neighbours_Å": {"O61": "Hf106 1.89, Zn75 1.97, Zn73 1.99", "H99": "O100 0.97", "O100": "H99 0.97, Hf106 2.25, In63 2.29", "H101": "Cl109 1.33", "Hf106": "O61 1.89, O97 1.97, O100 2.25, Cl108 2.38, Cl110 2.58, Cl107 2.99", "Cl109": "H101 1.33"}, "bader_charges_e": {"O61": -1.25, "H99": 0.59, "O100": -1.25, "H101": 0.39, "Hf106": 2.59, "Cl109": -0.42}, "gap_eV": {"r²SCAN+rVV10": 2.25, "HSE06-D3(BJ)": 3.38}, "dipole_e_Å": -0.86}, {"state": "the product without its by-product", "bonded_neighbours_Å": {"O61": "Hf106 1.89, Zn75 1.97, Zn73 1.99", "H99": "O100 0.97", "O100": "H99 0.97, Hf106 2.16, In63 2.23", "Hf106": "O61 1.89, O97 1.99, O100 2.16, Cl108 2.38, Cl110 2.63, Cl107 3.04"}, "bader_charges_e": {"O61": -1.25, "H99": 0.59, "O100": -1.27, "Hf106": 2.6}, "gap_eV": {"r²SCAN+rVV10": 2.25, "HSE06-D3(BJ)": 3.38}, "dipole_e_Å": -0.74}], "vibrations_at_its_top": {"method": "r²SCAN+rVV10, harmonic, with imaginary wavenumbers written as negative", "moving_atoms": "H4Cl4HfO3", "zero_point_energy_less_the_reactants_eV": -0.09, "wavenumbers_per_cm": [3725, 3136, 3082, 1300, 1144, 1053, 948, 889, 855, 787, 755, 678, 630, 561, 430, 409, 354, 293, 284, 271, 261, 238, 229, 183, 169, 132, 129, 111, 99, 94, 86, 70, 65, 55, 41, -106]}, "positions_Å": {"the approximate top": "Zn60 4.13 8.73 14.12; O61 1.82 9.29 16.59; In63 2.12 13.53 16.11; Zn73 -0.04 8.57 16.58; Zn75 1.62 10.22 14.86; Ga83 6.96 9.25 15.45; O97 4.43 10.42 15.67; H98 4.50 11.23 15.09; H99 2.08 11.69 18.32; O100 2.73 11.82 17.62; H101 3.78 12.24 18.18; Hf106 3.57 9.63 17.25; Cl107 6.44 9.19 17.62; Cl108 3.41 9.40 19.61; Cl109 5.16 12.65 18.61; Cl110 4.06 7.35 16.27", "the product without its by-product": "Zn60 4.11 8.70 14.17; O61 1.78 9.39 16.61; In63 2.14 13.49 16.14; Zn73 -0.03 8.57 16.59; Zn75 1.60 10.21 14.83; Ga83 6.94 9.26 15.45; O97 4.46 10.44 15.64; H98 4.51 11.24 15.06; H99 2.63 12.04 18.46; O100 2.90 11.92 17.54; Hf106 3.49 9.86 17.27; Cl107 6.45 9.30 17.63; Cl108 3.53 9.60 19.64; Cl110 4.02 7.46 16.32"}}, {"sort": "scission of its Hf–Cl bond", "equation": "HfCl₄ → HfCl₃* + Cl*", "reacting_bonds": {"where_the_path's_search_began": "with the molecule's Hf brought to an OH bonded to one Ga, and its Cl to a Ga atom bonded to four O, across the bond between those", "bonds_to_form": ["Hf106–O66", "Cl107–Ga81"], "bonds_to_break": ["Hf106–Cl107"], "bonds_free_to_break_or_stay": ["O66–Ga81"]}, "outcome": "One saddle was found on the path. Another proposed path has a saddle 0.15 eV lower in r²SCAN+rVV10, but was passed over, as its product was poorer or its other stages higher or not found. The product has a lower form, which a learned potential found and DFT relaxed, and the way to it wasn't calculated. The reaction energy is that form's.", "doubts": ["Some of these results are doubtful; see the notes after them."], "values": [{"quantity": "barrier, from the bound molecule to the highest saddle", "eV": {"r²SCAN+rVV10": 1.49, "HSE06-D3(BJ)": 1.57, "optB88-vdW": 1.39, "rev-vdW-DF2": 1.3, "ωB97M-V": 1.5}, "agreement": "The slab's 5 methods with dispersion span 0.27 eV, or 18% of r²SCAN+rVV10's value."}, {"quantity": "energy of the highest saddle, from the reactants apart", "eV": {"r²SCAN+rVV10": -1.85, "HSE06-D3(BJ)": -1.86, "optB88-vdW": -1.7, "rev-vdW-DF2": -1.51, "ωB97M-V": -1.94}, "agreement": "The slab's 5 methods with dispersion agree on the sign, and span 0.43 eV, or 23% of r²SCAN+rVV10's value."}, {"quantity": "reaction energy with all the products on the surface, from the reactants apart", "eV": {"r²SCAN+rVV10": -3.26, "HSE06-D3(BJ)": -3.18, "optB88-vdW": -3.01, "rev-vdW-DF2": -2.74, "ωB97M-V": -3.4}, "agreement": "The slab's 5 methods with dispersion agree on the sign, and span 0.66 eV, or 20% of r²SCAN+rVV10's value."}], "states": [{"state": "the saddle", "is": "a saddle", "energy_eV": -1.85, "lengths_Å": {"Hf106–O66": 2.09, "Cl107–Ga81": 2.44, "Hf106–Cl107": 3.1, "O66–Ga81": 1.92}, "angles_deg": {"Cl107–Hf106–O66": 64, "Ga81–O66–Hf106": 94, "Hf106–Cl107–Ga81": 63, "O66–Ga81–Cl107": 81}, "imaginary_wavenumber_per_cm": 14, "bonded_neighbours_Å": {"O66": "H102 1.00, Ga81 1.92, Hf106 2.09", "Ga81": "O67 1.86, O79 1.89, O66 1.92, O69 1.93, Cl107 2.44", "Hf106": "O66 2.09, O69 2.10, Cl110 2.35, Cl108 2.36, Cl109 2.41, Cl107 3.10", "Cl107": "Ga81 2.44, Ga70 2.59, Hf106 3.10"}, "bader_charges_e": {"O66": -1.32, "Ga81": 1.91, "Hf106": 2.56, "Cl107": -0.66, "sum over the atoms from the gas": -0.06}, "gap_eV": {"r²SCAN+rVV10": 2.05, "HSE06-D3(BJ)": 3.19}, "dipole_e_Å": -1.09, "other_bonds_since_the_reactants": "O69–Hf106, Ga70–Cl107 and Zn73–O103 formed, and In31–O103 parted"}, {"state": "the settled product", "bonded_neighbours_Å": {"O66": "H102 0.97, Ga81 1.87, Hf106 2.18", "Ga81": "O79 1.84, O67 1.87, O66 1.87, Cl107 2.19", "Hf106": "O69 2.01, O66 2.18, O94 2.31, Cl108 2.39, Cl109 2.40, Cl110 2.43", "Cl107": "Ga81 2.19"}, "bader_charges_e": {"O66": -1.27, "Ga81": 1.9, "Hf106": 2.61, "Cl107": -0.64}, "gap_eV": {"r²SCAN+rVV10": 1.96, "HSE06-D3(BJ)": 3.1}, "dipole_e_Å": -1.19}], "notes_on_the_results": {"doubts": ["Its top has no imaginary vibration among the atoms that were moved, so it's very flat, or needs more of the face to move.", "By the path's start, In64–O72 parted too. The energies include that."]}}], "rates": {"about": "Rates are by transition-state theory, from each named method's energies on r²SCAN+rVV10's structures, with a value for each temperature. The spread is the range of the methods' logarithms. rev-vdW-DF2 and optB88-vdW are close kin, so their agreement shows little. Gases are ideal, with their translation, rigid rotation, symmetry number and spin. Calculated vibrations are r²SCAN+rVV10's harmonic ones, of the whole molecule and of the surface's light atoms that it engages. A small imaginary one counts as real, and any under 50 cm⁻¹ is raised to that. Estimated vibrations come from a rule of ours, which turns a gas's rigid motions into soft vibrations and is fitted to calculated ones, so their prefactors are only typical ones. On 919 calculated states, most of them outside that fit, it misses the free energy's thermal part by 12% on average (about 13-fold in a rate at 280 °C), and by far more with bulky ligands, so it's shifted to match a like calculated state where there is one. Every site is taken to cover 0.2 nm², to match the calculated one, to ignore its neighbours and to trap each molecule that strikes it while it's empty. Desorption follows from that by detailed balance. “At once” marks a constant over kT/h, about 10¹³ s⁻¹, where this theory fails and no spread is given. A reaction's rate is how fast an unreacted site is converted for good, if that were its only reaction. A product can fall back until its by-product leaves, or until a further step uses it up, which is assumed to take a second. Only the time that a site spends unreacted is counted, so a rate can exceed that step's. The rate includes the wait for a molecule, so it can't exceed the collisions, and methods that all reach that limit may still differ on the barrier. Tunnelling, other conformers and a weakly bound molecule's free gliding are left out, so the spread isn't the whole error. These are single steps on an ideal face, and not rates of growth.", "celsius": [150, 250, 350, 450], "gas_pressure_Pa": 10, "log10_collisions_with_a_site_per_second": [4.2, 4.1, 4.1, 4.0], "the_whole_molecule": {"vibrations": "calculated", "entropy_of_adsorption_J_per_mol_K_at_250_C_and_1_bar": -207, "desorption": {"log10_prefactor_per_second_at_250_C": 18.7, "arrhenius_activation_energy_eV_at_250_C": {"r²SCAN+rVV10": 3.24, "rev-vdW-DF2": 2.71, "optB88-vdW": 2.99, "HSE06-D3(BJ)": 3.33, "ωB97M-V": 3.34}, "log10_rate_constant_per_second": {"r²SCAN+rVV10": [-19.9, -12.5, -7.5, -3.9], "rev-vdW-DF2": [-13.7, -7.5, -3.3, -0.3], "optB88-vdW": [-16.9, -10.1, -5.5, -2.2], "HSE06-D3(BJ)": [-21.0, -13.4, -8.3, -4.6], "ωB97M-V": [-21.1, -13.5, -8.3, -4.6], "spread": [7.4, 6.0, 5.0, 4.3]}}, "log10_share_of_sites_taken_if_it_did_not_react": {"r²SCAN+rVV10": [0.0, 0.0, 0.0, 0.0], "rev-vdW-DF2": [0.0, 0.0, 0.0, 0.0], "optB88-vdW": [0.0, 0.0, 0.0, 0.0], "HSE06-D3(BJ)": [0.0, 0.0, 0.0, 0.0], "ωB97M-V": [0.0, 0.0, 0.0, 0.0], "spread": [0.0, 0.0, 0.0, 0.0]}}, "reactions": [{"equation": "O–H* + HfCl₄ → O–HfCl₃* + HCl", "note": "An approximate top stands in for its transition state, so its rate is rough.", "vibrations": "calculated", "over_its_transition_state_from_the_bound_molecule": {"log10_prefactor_per_second_at_250_C": 12.9, "arrhenius_activation_energy_eV_at_250_C": {"r²SCAN+rVV10": 1.18, "rev-vdW-DF2": 1.12, "optB88-vdW": 1.15, "HSE06-D3(BJ)": 1.21, "ωB97M-V": 1.33}, "log10_rate_constant_per_second": {"r²SCAN+rVV10": [-1.1, 1.6, 3.4, 4.7], "rev-vdW-DF2": [-0.4, 2.2, 3.9, 5.2], "optB88-vdW": [-0.8, 1.8, 3.6, 4.9], "HSE06-D3(BJ)": [-1.4, 1.3, 3.2, 4.5], "ωB97M-V": [-2.9, 0.1, 2.2, 3.7], "spread": [2.5, 2.1, 1.7, 1.5]}}, "log10_reverse_rate_constant_per_second": {"r²SCAN+rVV10": [12.1, 12.1, 12.1, 12.1], "rev-vdW-DF2": [11.8, 11.9, 11.9, 11.9], "optB88-vdW": [11.6, 11.7, 11.8, 11.8], "HSE06-D3(BJ)": [11.8, 11.9, 11.9, 11.9], "ωB97M-V": [11.1, 11.3, 11.4, 11.5], "spread": [1.0, 0.8, 0.7, 0.6]}, "desorption_of_its_by_product": {"log10_prefactor_per_second_at_250_C": 15.4, "arrhenius_activation_energy_eV_at_250_C": {"r²SCAN+rVV10": 0.29, "rev-vdW-DF2": 0.26, "optB88-vdW": 0.31, "HSE06-D3(BJ)": 0.29}, "log10_rate_constant_per_second": {"r²SCAN+rVV10": [11.9, 12.6, 13.0, "at once"], "rev-vdW-DF2": [12.3, 12.9, "at once", "at once"], "optB88-vdW": [11.7, 12.4, 12.8, 13.2], "HSE06-D3(BJ)": [11.9, 12.6, 13.0, "at once"], "ωB97M-V": ["at once", "at once", "at once", "at once"]}}, "log10_chance_that_a_colliding_molecule_reacts_before_it_leaves": {"r²SCAN+rVV10": [0.0, 0.0, 0.0, 0.0], "rev-vdW-DF2": [0.0, 0.0, 0.0, 0.0], "optB88-vdW": [0.0, 0.0, 0.0, 0.0], "HSE06-D3(BJ)": [0.0, 0.0, 0.0, 0.0], "ωB97M-V": [0.0, 0.0, 0.0, 0.0], "spread": [0.0, 0.0, 0.0, 0.0]}, "log10_rate_per_site_per_second_if_it_were_the_only_reaction": {"r²SCAN+rVV10": [-1.5, 1.5, 3.3, 4.0], "rev-vdW-DF2": [-0.5, 2.1, 3.7, 4.0], "optB88-vdW": [-1.1, 1.8, 3.5, 4.0], "HSE06-D3(BJ)": [-1.7, 1.2, 3.1, 3.9], "ωB97M-V": [-2.9, 0.1, 2.2, 3.5], "spread": [2.4, 2.0, 1.5, 0.5]}}, {"equation": "HfCl₄ → HfCl₃* + Cl*", "note": "By r²SCAN+rVV10 at 350 °C its product mostly falls back, so its rate rests on the assumed further step, and would be higher if that is quicker.", "vibrations": "calculated and estimated", "over_its_transition_state_from_the_bound_molecule": {"log10_prefactor_per_second_at_250_C": 12.8, "log10_rate_constant_per_second": {"r²SCAN+rVV10": [-4.3, -1.1, 1.2, 2.8], "rev-vdW-DF2": [-2.1, 0.7, 2.7, 4.1], "optB88-vdW": [-3.1, -0.1, 2.0, 3.5], "HSE06-D3(BJ)": [-5.3, -1.8, 0.5, 2.2], "ωB97M-V": [-4.5, -1.2, 1.1, 2.7], "spread": [3.2, 2.5, 2.2, 1.9]}}, "log10_rate_per_site_per_second_if_it_were_the_only_reaction": {"r²SCAN+rVV10": [-4.3, -1.1, 0.1, 0.2], "rev-vdW-DF2": [-2.1, 0.0, 0.2, 0.3], "optB88-vdW": [-3.1, -0.4, 0.1, 0.2], "HSE06-D3(BJ)": [-5.3, -2.1, -1.3, -1.0], "ωB97M-V": [-4.5, -1.2, 0.4, 0.5], "spread": [3.2, 2.1, 1.7, 1.5]}}]}, "notes_on_the_results": {"doubts": ["The face has rearranged under the bound molecule, in that 3 of its Zn–O and 1 of its O–H bonds parted. The binding includes that, and no barrier to it was searched for.", "The bound molecule has a bond far longer than in the gas (Hf–Cl, by 23%), so it's only loosely called whole."]}, "run_times": ["placing of the adsorbate's starts, by geometry alone: 2 s on 4 vCPUs (AMD EPYC).", "relaxations with a learned potential, and not DFT, 2 runs (110 atoms): 1 to 25 s each on one shared H100.", "anneals by molecular dynamics, and relaxations with a learned potential, and not DFT, 3 runs (108 to 110 atoms): 33 to 60 s each on one shared H100.", "search for poses with the learned potential PET-MAD-S 1.6.0 and D3 (110 atoms): 1,537 s on 16 vCPUs (AMD EPYC).", "r²SCAN+rVV10 relaxation, with the learned potential PET-MAD choosing the steps, 16 runs (105 to 110 atoms): 35 to 525 s each on 16 vCPUs (AMD EPYC, Intel Xeon).", "r²SCAN+rVV10 single point, with a search for lower electronic states, 17 runs (105 to 110 atoms): 51 to 240 s each on 16 vCPUs (AMD EPYC, Intel Xeon).", "r²SCAN+rVV10 relaxation of a molecule in the DFT code, with the learned potential PET-MAD choosing the steps, 2 runs (2 to 5 atoms): 14 to 19 s each on 8 vCPUs (AMD EPYC).", "r²SCAN+rVV10 single point of a molecule in the DFT code, with a search for lower electronic states, 2 runs (2 to 5 atoms): 33 to 35 s each on 8 vCPUs (AMD EPYC, Intel Xeon).", "search for the step's paths with the learned potential PET-MAD and D3(BJ), 2 runs (110 atoms): 2,232 to 4,247 s each on 16 vCPUs (AMD EPYC, Intel Xeon).", "first guesses at the step's saddles with the learned potential PET-MAD and D3(BJ), 2 runs (110 atoms): 327 to 444 s each on 16 vCPUs (AMD EPYC, Intel Xeon).", "searches for saddles and their ends with a learned potential, and not DFT, 6 runs (110 atoms): 34 to 193 s each on one shared H100.", "turning groups about their bonds, with no energies, 2 runs: 2 s each on 4 vCPUs (Intel Xeon).", "checks of the proposed structures with the learned potential PET-MAD and D3(BJ), 2 runs (110 atoms): 298 to 780 s each on 8 vCPUs (AMD EPYC).", "r²SCAN+rVV10 search for saddles and their ends in the DFT code, with the learned potential PET-MAD choosing the steps, 2 runs (110 atoms): 978 to 1,127 s each on 32 vCPUs (Intel Xeon).", "rev-vdW-DF2 single point of a molecule in the DFT code, with a search for lower electronic states, 2 runs (2 to 5 atoms): 25 to 35 s each on 8 vCPUs (AMD EPYC, Intel Xeon).", "optB88-vdW single point of a molecule in the DFT code, with a search for lower electronic states, 2 runs (2 to 5 atoms): 25 to 35 s each on 8 vCPUs (AMD EPYC, Intel Xeon).", "HSE06-D3(BJ) single point of a molecule in the DFT code, with a search for lower electronic states, 2 runs (2 to 5 atoms): 20 to 31 s each on 8 vCPUs (AMD EPYC, Intel Xeon).", "ωB97M-V single point of a molecule in the DFT code, with a search for lower electronic states, 2 runs (2 to 5 atoms): 54 to 97 s each on 8 vCPUs (AMD EPYC, Intel Xeon).", "rev-vdW-DF2 single point, with a search for lower electronic states, 6 runs (105 to 110 atoms): 52 to 221 s each on 16 vCPUs (AMD EPYC, Intel Xeon).", "optB88-vdW single point, with a search for lower electronic states, 6 runs (105 to 110 atoms): 44 to 88 s each on 16 vCPUs (AMD EPYC, Intel Xeon).", "HSE06-D3(BJ) single point, with a search for lower electronic states, 6 runs (105 to 110 atoms): 191 to 596 s each on 16 vCPUs (AMD EPYC).", "ωB97M-V single point, with a search for lower electronic states, 6 runs (105 to 110 atoms): 551 to 941 s each on 16 vCPUs (AMD EPYC, Intel Xeon).", "rev-vdW-DF2 single points on 4 structures in the DFT code, with a search for lower electronic states (110 atoms): 305 s on 16 vCPUs (Intel Xeon).", "optB88-vdW single points on 4 structures in the DFT code, with a search for lower electronic states (110 atoms): 174 s on 16 vCPUs (AMD EPYC).", "HSE06-D3(BJ) single points on 4 structures in the DFT code, with a search for lower electronic states (110 atoms): 2,325 s on 16 vCPUs (Intel Xeon).", "ωB97M-V single points on 4 structures in the DFT code, with a search for lower electronic states (110 atoms): 8,345 s on 16 vCPUs (Intel Xeon).", "rev-vdW-DF2 single points on 3 structures in the DFT code, with a search for lower electronic states (110 atoms): 355 s on 16 vCPUs (Intel Xeon).", "optB88-vdW single points on 3 structures in the DFT code, with a search for lower electronic states (110 atoms): 350 s on 16 vCPUs (Intel Xeon).", "HSE06-D3(BJ) single points on 3 structures in the DFT code, with a search for lower electronic states (110 atoms): 835 s on 16 vCPUs (AMD EPYC).", "ωB97M-V single points on 3 structures in the DFT code, with a search for lower electronic states (110 atoms): 1,907 s on 16 vCPUs (AMD EPYC).", "r²SCAN+rVV10 force constants by finite differences in the DFT code, 15 runs (105 to 110 atoms): 245 to 1,974 s each on 16 vCPUs (AMD EPYC, Intel Xeon).", "r²SCAN+rVV10 force constants by finite differences in the DFT code, 2 runs (2 to 5 atoms): 26 to 127 s each on 8 vCPUs (AMD EPYC)."]}